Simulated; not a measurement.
{"formula": "Cd2OTe", "space_group": "I-42d", "property": "band gap under pressure", "method": {"name": "r²SCAN, from cells of slightly less and more volume with the shape and atoms relaxed, at 0 K", "program": "dft", "known_error": "In our tests of r²SCAN on nine mostly stiff crystals without moments, the gap's dE/d ln V was on average 1.0 eV from the measured one and its dE/dP 7 meV per GPa, though a soft crystal's error per GPa can be many times that."}, "notes": ["The remaining notes are on the crystal's structure and ground state.", "The gap of an oxide of Zn, Cd, In or tetravalent Sn in r²SCAN is often half the real one."], "caution": "Some of these results are doubtful; see the notes after them.", "values": {"gap_slope_with_pressure_meV_per_GPa": null, "gap_slope_with_log_volume_eV": null, "least_direct_gap_slope_with_log_volume_eV": null, "hydrostatic_bulk_modulus_GPa": 66.3}, "structure": {"cell": {"a": 5.796, "c": 11.328}, "sites": [["Cd", "8d", 0.1557, 0.25, 0.125], ["O", "4a", 0, 0, 0], ["Te", "4b", 0, 0, 0.5]], "relaxed_in": "r²SCAN", "starting_structure": "a calculated one from the Alexandria database"}, "ground_state": {"method": "r²SCAN", "program": "dft", "energy_above_hull_meV_per_atom": 125, "band_gap_eV": 0.07, "band_gap_with_spin_orbit_eV": 0.0, "magnetic_order": "none"}, "notes_on_the_results": {"notes": ["With 1% less and more volume (steps of 0.01 in ln V), and the shape and atoms relaxed, the pressure changes by +0.68 and −0.65 GPa, which is a bulk modulus of 66.3 GPa. Each 1% of volume changes a by 0.38% and c by 0.24%.", "The r²SCAN gap falls under 0.05 eV, which counts as none, when stretched, so no slope is given. From the squeezed cell to the stretched one, the conduction bands begin 0.088, 0.068 and 0.049 eV above the top of the valence bands.", "Spin–orbit coupling closes the gap in r²SCAN, so these values, which leave it out, may be far off."]}, "run_times": {"this_property": ["r²SCAN relaxation in a fixed cell, 5 runs (8 atoms, 432 k-points): from 10 s to 13 s (both of those: 2 steps) on 16 vCPUs (AMD EPYC), summing to 55 s.", "r²SCAN single point with band energies, 3 runs (8 atoms): from 19 s (147 k-points, bands at 72 k-points) to 27 s (245 k-points, bands at 107 k-points) on 4 vCPUs (AMD EPYC), summing to 73 s.", "Together these used 20 vCPU-minutes."]}}